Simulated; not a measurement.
{"formula": "Li2CuPuCl8", "space_group": "P-1", "property": "magnetic ground state among collinear orders", "method": {"name": "r²SCAN+rVV10", "program": "dft", "known_error": "On compounds of Ce, Yb and the actinides in our tests, it told rightly whether a magnet has a net moment or is an antiferromagnet in 29 of 41, and gave moments to 30 of 43 that have no magnetic order."}, "notes": ["The moments are spins alone, and a site's is that within a sphere whose radius is about 0.4 of its atom's shortest bond.", "A label such as Cl1 counts that element's sites, in the structure's order.", "The values with spin–orbit coupling rest on a further run, with no atom moved and the spins started along c. All the others leave it out. A small change in an actinide's spin doesn't show that the coupling matters little.", "r²SCAN binds monovalent Cu in halides too weakly against divalent Cu and the metal, by 0.3 to 0.5 eV for each Cu atom in our tests against measurement. So it makes the real CuCl, CuBr and CuI unstable, and halides with less Cu too stable.", "A partly filled 5f shell has several states in r²SCAN, and a calculation can end in one that is up to 0.1 eV per atom above the lowest, with another gap and another ranking of the magnetic orders.", "The moments on plutonium are the spins alone, without the orbital moment, which opposes the spin and is usually as large or larger. The real moments on plutonium, and their order, may be quite different, or they may vanish.", "r²SCAN puts the filled 5f levels of plutonium too high and the empty ones too low, so the real gap may be much wider than r²SCAN's, as it was by 1.5 to 2 eV in our tests of three dioxides."], "caution": "Some of these results are doubtful; see the notes after them.", "values": {"magnetic_order": "antiferromagnetic", "kind_of_order_is_decided_in_this_method": true, "net_moment_μB_per_formula_unit": 0.0, "site_moments_μB": {"Cu": [0.58, -0.58], "Pu": [3.85, -3.85], "Cl1": [0.09, -0.09], "Cl3": [0.07, -0.07]}, "with_spin_orbit": {"sizes_of_spin_moments_μB": {"Cu": 0.58, "Pu": 3.66}}, "without_it_on_the_same_k_points": {"sizes_of_spin_moments_μB": {"Cu": 0.58, "Pu": 3.85}}, "list_of_orders": [{"order": "the ground state's order (spins opposed in all of the Cu–Pu pairs at 3.70 Å, all of the Cu–Cu pairs at 5.99 Å and none at 6.28 Å)", "energy_meV_per_magnetic_atom": -11.6}, {"order": "spins opposed in all of the Cu–Pu pairs at 3.70 Å, none of the Cu–Cu pairs at 5.99 Å and all at 6.28 Å", "energy_meV_per_magnetic_atom": -11.6}, {"order": "spins opposed in half of the Cu–Pu pairs at 3.70 Å, all of the Cu–Cu pairs at 5.99 Å and none at 6.28 Å", "energy_meV_per_magnetic_atom": -8.0}, {"order": "Cu opposed to Pu (spins opposed in all of the Cu–Pu pairs at 3.70 Å, none of the Cu–Cu pairs at 5.99 Å and none at 6.28 Å)", "energy_meV_per_magnetic_atom": -7.2}, {"order": "parallel spins", "energy_meV_per_magnetic_atom": 0}]}, "structure": {"cell": {"a": 5.986, "b": 6.282, "c": 7.409, "alpha": 87.27, "beta": 88.38, "gamma": 81.91}, "sites": [["Li", "2i", 0.4766, 0.4729, 0.2324], ["Cu", "1a", 0, 0, 0], ["Pu", "1b", 0, 0, 0.5], ["Cl", "2i", 0.206, 0.1527, 0.768], ["Cl", "2i", 0.2573, 0.1649, 0.2637], ["Cl", "2i", 0.2561, 0.6902, 0.0002], ["Cl", "2i", 0.2606, 0.6374, 0.5071]], "relaxed_in": "r²SCAN+rVV10", "starting_structure": "a calculated one from the Alexandria database"}, "ground_state": {"method": "r²SCAN+rVV10", "program": "dft", "energy_above_hull_meV_per_atom": 60}, "notes_on_the_results": {"notes": ["By their coarse meshes of k-points, the list's energies can be several meV off.", "Spins are opposed in all of the Cu–Pu pairs at 3.70 Å. The spins form alternating (102) layers, 3.2 Å apart.", "This is the lowest state found from 18 collinear starts. The list's distances and energies, per Cu or Pu atom, are from rougher runs with fewer k-points, on the structure relaxed from parallel spins. With the full k-points, and relaxed only where that promised a gain, this state lies 11.5 meV per Cu or Pu atom below parallel spins. Relaxing this order promised next to no gain, so its structure is the one to which the parallel start relaxed. The list leaves out further states, from −7.6 up."]}}